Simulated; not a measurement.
{"formula": "Au4In2Bi", "space_group": "C2/c", "property": "relaxed structure and formation energy", "method": {"name": "r²SCAN", "program": "our DFT code", "known_error": "On alloys and other crystals with few anions or none in our tests, it missed measured formation enthalpies by 0.05 eV per atom and volumes by 1.5% on average. Its competing phases and elements may have used any of our builds. Put on one zero, their energies agreed within 0.13 meV per atom in nine of ten, but about one magnetic run in fifty ended in another state."}, "notes": ["A learned potential took the relaxation's first steps, and DFT finished it. No distortion of lower symmetry was looked for, except any that an order of spins or orbitals brings, so the crystal may be unstable against one.", "The values with spin–orbit coupling rest on a further run, with no atom moved. All the others leave it out. In our tests on six compounds, our DFT code and VASP differed by 0.01 eV per atom on average in the coupling's effect on the formation energy.", "The hull is built from a list of measured and predicted phases of these elements, in the same method. Most of those were relaxed by a learned potential and then loosely by DFT, which in a few left the potential's cell as it was.", "In our tests the cohesive energies of 22 transition metals missed by 0.4 eV per atom on average, and a compound carries its elements' errors in proportion.", "Without spin–orbit coupling, which lowers free atoms of Tl, Pb, Bi and Po, the cohesive energy is too high.", "The states at the Fermi level are averaged over about 0.1 eV.", "A label such as Au1 counts that element's sites, in the structure's order.", "The formation energy is relative to fcc Au, tetragonal In and rhombohedral Bi.", "Our list of phases has no other structure of this formula, so none was compared."], "caution": "Some of these results are doubtful; see the notes after them.", "values": {"formation_energy_eV_per_atom": -0.109, "energy_above_hull_meV_per_atom": 60, "cohesive_energy_eV_per_atom": 3.08, "band_gap_eV": 0.0, "states_at_fermi_level_per_eV_per_atom": 0.35, "unenhanced_sommerfeld_coefficient_mJ_per_K2_per_mol_of_atoms": 0.83, "density_g_per_cm3": 13.14, "volume_Å3_per_atom": 22.14, "magnetic_order": "none", "formation_energy_with_spin_orbit_eV_per_atom": -0.094, "band_gap_with_spin_orbit_eV": 0.0, "states_at_fermi_level_with_spin_orbit_per_eV_per_atom": 0.37, "dimensions_of_bonding": 3, "is_polar": false, "nearest_neighbours_Å": {"Au–Au": 2.8, "Au–In": 2.81, "Au–Bi": 2.99}, "neighbours": {"Au1": "3 Au (1 at 2.81, 1 at 2.97 and 1 at 3.00 Å), 2 In at 2.84 and 2.93 Å and 3 Bi (1 at 2.99, 1 at 3.00 and 1 at 3.08 Å)", "Au2": "3 Au (1 at 2.80, 1 at 2.81 and 1 at 2.97 Å), 5 In (4 at 2.81 to 2.90 and 1 at 3.62 Å) and 1 Bi at 3.18 Å", "In": "7 Au (6 at 2.81 to 2.93 and 1 at 3.62 Å), 1 In at 3.50 Å and 1 Bi at 3.59 Å", "Bi": "8 Au at 2.99 to 3.18 Å and 2 In at 3.59 Å"}, "lowest_mixture_of_other_formulas": [{"formula": "Au2InBi", "space_group": "Pmmn", "share_of_atoms": 0.571, "formation_energy_eV_per_atom": -0.155, "structure_is_by_analogy": true}, {"formula": "Au10In3", "space_group": "P6_3/m", "share_of_atoms": 0.265, "formation_energy_eV_per_atom": -0.131, "structure_is_from": "the Materials Project"}, {"formula": "AuIn", "space_group": "Cmcm", "share_of_atoms": 0.163, "formation_energy_eV_per_atom": -0.28, "structure_is_from": "our own calculations"}], "energy_above_that_mixture_meV_per_atom": 60}, "structure": {"cell": {"a": 17.49, "b": 5.273, "c": 6.99, "beta": 105.92}, "sites": [["Au", "8f", 0.0759, 0.2594, 0.1896], ["Au", "8f", 0.1803, 0.3934, 0.9342], ["In", "8f", 0.174, 0.1154, 0.5852], ["Bi", "4e", 0, 0.769, 0.25]], "relaxed_in": "r²SCAN", "before_relaxation": {"source": "a calculated one from the Alexandria database", "space_group": "C2/c", "cell": {"a": 16.634, "b": 6.678, "c": 5.701, "beta": 97.09}, "sites": [["Au", "8f", 0.086, 0.164, 0.284], ["Au", "8f", 0.1518, 0.4683, 0.9963], ["In", "8f", 0.2019, 0.138, 0.7133], ["Bi", "4e", 0, 0.7606, 0.25]]}}, "notes_on_the_results": {"notes": ["The crystal's relaxation moved far from the starting structure.", "No lower state came from starting with parallel or opposed spins."]}, "run_times": {"relaxation_and_ground_state": ["The learned potential PET-MAD, first guess at the structure, which DFT may not use (14 atoms): 13 s on 4 vCPUs (AMD EPYC).", "Our DFT code, r²SCAN single point, 2 runs (14 atoms): 23 s (32 k-points, spin-polarised) and 23 s (120 k-points, light settings) on 4 vCPUs (Intel Xeon).", "Our DFT code, r²SCAN single point, 10 runs: from 11 s (14 atoms, 135 k-points, light settings) to 69 s (28 atoms, 60 k-points, spin-polarised, light settings) on 16 vCPUs, summing to 5.4 min.", "Our DFT code, r²SCAN relaxation, 3 runs (14 atoms): from 35 s (144 k-points, 9 steps) to 90 s (147 k-points, 20 steps) on 16 vCPUs, summing to 2.9 min.", "Our DFT code, r²SCAN single point with band energies (14 atoms, 160 k-points, bands at 233 k-points): 40 s on 16 vCPUs (Intel Xeon).", "Our DFT code, r²SCAN single point with density of states (14 atoms, 72 k-points, 576-point k-mesh for the density of states): 21 s on 16 vCPUs (Intel Xeon).", "Our DFT code, r²SCAN+SOC single point with density of states (14 atoms, 72 k-points, 576-point k-mesh for the density of states): 70 s on 16 vCPUs (AMD EPYC).", "Together these used 2.9 vCPU-hours."]}}